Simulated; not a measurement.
{"formula": "Ca2MgAu2Al3", "space_group": "Cm", "property": "relaxed structure and formation energy", "method": {"name": "r²SCAN", "program": "our DFT code", "known_error": "On alloys and other crystals with few anions or none in our tests, it missed measured formation enthalpies by 0.05 eV per atom and volumes by 1.5% on average. Its competing phases and elements may have used any of our builds. Put on one zero, their energies agreed within 0.13 meV per atom in nine of ten, but about one magnetic run in fifty ended in another state."}, "notes": ["A learned potential took the relaxation's first steps, and DFT finished it. No distortion of lower symmetry was looked for, except any that an order of spins or orbitals brings, so the crystal may be unstable against one.", "The values with spin–orbit coupling rest on a further run, with no atom moved. All the others leave it out. In our tests on six compounds, our DFT code and VASP differed by 0.01 eV per atom on average in the coupling's effect on the formation energy.", "The hull is built from a list of measured and predicted phases of these elements, in the same method. Most of those were relaxed by a learned potential and then loosely by DFT, which in a few left the potential's cell as it was.", "In our tests the cohesive energies of 22 transition metals missed by 0.4 eV per atom on average, and a compound carries its elements' errors in proportion.", "The states at the Fermi level are averaged over about 0.1 eV.", "A label such as Ca1 counts that element's sites, in the structure's order.", "The formation energy is relative to fcc Ca, hcp Mg, fcc Au and fcc Al.", "Our list of phases has no other structure of this formula, so none was compared."], "structure": {"cell": {"a": 10.501, "b": 4.349, "c": 7.367, "beta": 90.88}, "sites": [["Ca", "2a", 0, 0, 0], ["Ca", "2a", 0.1313, 0, 0.5117], ["Mg", "2a", 0.4177, 0, 0.3132], ["Au", "2a", 0.2791, 0, 1], ["Au", "2a", 0.8457, 0, 0.5215], ["Al", "2a", 0.4154, 0, 0.7066], ["Al", "2a", 0.7099, 0, 0.8179], ["Al", "2a", 0.7196, 0, 0.2015]], "relaxed_in": "r²SCAN", "before_relaxation": {"source": "a calculated one from the Open Quantum Materials Database", "space_group": "Cm", "cell": {"a": 10.443, "b": 4.408, "c": 7.374, "beta": 91.38}, "sites": [["Ca", "2a", 0, 0, 0], ["Ca", "2a", 0.1383, 0, 0.5113], ["Mg", "2a", 0.4253, 0, 0.3128], ["Au", "2a", 0.2822, 0, 0.9977], ["Au", "2a", 0.8506, 0, 0.5245], ["Al", "2a", 0.4268, 0, 0.7072], ["Al", "2a", 0.7052, 0, 0.8183], ["Al", "2a", 0.7192, 0, 0.2023]]}}, "values": {"formation_energy_eV_per_atom": -0.596, "energy_above_hull_meV_per_atom": 10, "cohesive_energy_eV_per_atom": 3.53, "band_gap_eV": 0.0, "states_at_fermi_level_per_eV_per_atom": 0.38, "unenhanced_sommerfeld_coefficient_mJ_per_K2_per_mol_of_atoms": 0.89, "density_g_per_cm3": 5.72, "volume_Å3_per_atom": 21.03, "magnetic_order": "none", "formation_energy_with_spin_orbit_eV_per_atom": -0.622, "band_gap_with_spin_orbit_eV": 0.0, "states_at_fermi_level_with_spin_orbit_per_eV_per_atom": 0.39, "dimensions_of_bonding": 3, "is_polar": true, "nearest_neighbours_Å": {"Au–Al": 2.61, "Mg–Au": 2.71, "Ca–Au": 2.93}, "neighbours": {"Ca1": "3 Au (1 at 2.93 and 2 at 3.18 Å), 8 Al at 3.18 to 3.48 Å, 2 Mg at 3.30 Å and 1 Ca at 3.87 Å [1 more Au at 3.86 Å]", "Ca2": "3 Au (1 at 3.00 and 2 at 3.13 Å), 7 Al at 3.23 to 3.47 Å, 3 Mg (1 at 3.36 and 2 at 3.43 Å) and 1 Ca at 3.87 Å", "Mg": "3 Au (1 at 2.71 and 2 at 2.77 Å), 4 Al (1 at 2.90, 2 at 3.11 and 1 at 3.29 Å) and 5 Ca (2 at 3.30, 1 at 3.36 and 2 at 3.43 Å)", "Au1": "5 Al (1 at 2.61, 2 at 2.65 and 2 at 2.71 Å), 1 Mg at 2.71 Å and 3 Ca (1 at 2.93 and 2 at 3.18 Å)", "Au2": "4 Al (1 at 2.63, 2 at 2.66 and 1 at 2.69 Å), 2 Mg at 2.77 Å and 3 Ca (1 at 3.00 and 2 at 3.13 Å)", "Al1": "3 Au (1 at 2.61 and 2 at 2.66 Å), 1 Mg at 2.90 Å, 3 Al (2 at 3.18 and 1 at 3.19 Å) and 5 Ca (2 at 3.18, 1 at 3.29 and 2 at 3.47 Å)", "Al2": "3 Au (1 at 2.63 and 2 at 2.65 Å), 4 Al (1 at 2.83, 2 at 3.18 and 1 at 3.19 Å) and 5 Ca (2 at 3.23, 1 at 3.31 and 2 at 3.39 Å)", "Al3": "3 Au (1 at 2.69 and 2 at 2.71 Å), 1 Al at 2.83 Å, 3 Mg (2 at 3.11 and 1 at 3.29 Å) and 5 Ca (2 at 3.30, 1 at 3.32 and 2 at 3.48 Å)"}, "lowest_mixture_of_other_formulas": [{"formula": "CaAuAl", "space_group": "Pnma", "share_of_atoms": 0.375, "formation_energy_eV_per_atom": -0.752, "structure_is_from": "the Materials Project"}, {"formula": "CaAuAl2", "space_group": "Cmcm", "share_of_atoms": 0.333, "formation_energy_eV_per_atom": -0.62, "structure_is_by_analogy": true}, {"formula": "Mg3Au", "space_group": "P6_3cm", "share_of_atoms": 0.167, "formation_energy_eV_per_atom": -0.434, "structure_is_from": "the Materials Project"}, {"formula": "CaAl2", "space_group": "Fd-3m", "share_of_atoms": 0.125, "formation_energy_eV_per_atom": -0.363, "structure_is_from": "the Materials Project"}], "energy_above_that_mixture_meV_per_atom": 10}, "notes_on_the_results": {"notes": ["No moments survive from a start with parallel spins."]}, "run_times": {"relaxation_and_ground_state": ["The learned potential PET-MAD, first guess at the structure, which DFT may not use (8 atoms): 11 s on 4 vCPUs (Intel Xeon).", "Our DFT code, r²SCAN single point, 2 runs (8 atoms): 14 s (225 k-points, light settings) and 16 s (60 k-points, spin-polarised) on 4 vCPUs (AMD EPYC).", "Our DFT code, r²SCAN single point, 2 runs (8 atoms): 11 s (540 k-points) and 12 s (225 k-points, spin-polarised, light settings) on 16 vCPUs (AMD EPYC).", "Our DFT code, r²SCAN relaxation (8 atoms, 240 k-points, 6 steps): 14 s on 16 vCPUs (AMD EPYC).", "Our DFT code, r²SCAN single point with band energies (8 atoms, 288 k-points, bands at 377 k-points): 13 s on 16 vCPUs (AMD EPYC).", "Our DFT code, r²SCAN single point with density of states (8 atoms, 108 k-points, 864-point k-mesh for the density of states): 10 s on 16 vCPUs (AMD EPYC).", "Our DFT code, r²SCAN+SOC single point with density of states (8 atoms, 108 k-points, 864-point k-mesh for the density of states): 34 s on 16 vCPUs (AMD EPYC).", "Together these used 28 vCPU-minutes."]}}